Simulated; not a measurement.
{"formula": "Ca10(CO3)(PO4)6", "space_group": "P1", "property": "Bader charges", "method": {"name": "r²SCAN, with Bader's analysis of the density", "program": "our DFT code", "known_error": "In our tests on over 100 crystals, our DFT code's and VASP's mean charges of an element differed by 0.01 e in the median, and by about 0.3 e at most, in perchlorates, where our DFT code's match a calculation with all the electrons."}, "notes": ["Sites are numbered by element in the order of the structure's list, and are given only where an element's atoms differ by 0.05 e or more.", "A Bader charge is not an oxidation state: in a salt it's usually smaller, and in an alloy it also counts how the atoms share the space.", "Our own script averages the atoms' charges, and gives any maximum of the density on a bond between two like atoms of a non-metal or metalloid to those atoms.", "The remaining notes are on the crystal's structure and ground state.", "The gap in r²SCAN is typically 20 to 30% too narrow, by our tests."], "values": {"mean_charges_e": {"Ca": 1.66, "C": 2.37, "P": 3.86, "O": -1.56}, "charges_of_unlike_sites_e": {"O1": -1.59, "O2": -1.59, "O3": -1.59, "O4": -1.36, "O5": -1.59, "O6": -1.58, "O7": -1.58, "O8": -1.34, "O9": -1.57, "O10": -1.59, "O11": -1.59, "O12": -1.35, "O13": -1.59, "O14": -1.59, "O15": -1.59, "O16": -1.59, "O17": -1.58, "O18": -1.59, "O19": -1.59, "O20": -1.58, "O21": -1.59, "O22": -1.59, "O23": -1.58, "O24": -1.59, "O25": -1.59, "O26": -1.58, "O27": -1.59}, "mean_basin_volumes_Å3": {"Ca": 12.0, "C": 2.7, "P": 2.7, "O": 14.9}}, "structure": {"cell": {"a": 6.854, "b": 9.375, "c": 9.631, "alpha": 61.23, "beta": 89.21, "gamma": 88.99}, "sites": [["Ca", "1a", 0, 0, 0], ["Ca", "1a", 0.0024, 0.7026, 0.5432], ["Ca", "1a", 0.0038, 0.4707, 0.2615], ["Ca", "1a", 0.2529, 0.0545, 0.6037], ["Ca", "1a", 0.2696, 0.393, 0.9205], ["Ca", "1a", 0.5121, 0.9667, 0.2779], ["Ca", "1a", 0.5136, 0.4456, 0.5399], ["Ca", "1a", 0.5204, 0.7418, 0.0041], ["Ca", "1a", 0.7461, 0.0631, 0.5784], ["Ca", "1a", 0.7724, 0.3968, 0.9435], ["C", "1a", 0.2687, 0.7244, 0.2621], ["P", "1a", 0.008, 0.0829, 0.2965], ["P", "1a", 0.0051, 0.3143, 0.639], ["P", "1a", 0.0192, 0.7489, 0.8642], ["P", "1a", 0.507, 0.1254, 0.8873], ["P", "1a", 0.5057, 0.3582, 0.2286], ["P", "1a", 0.511, 0.6925, 0.667], ["O", "1a", 0.0016, 0.1947, 0.1154], ["O", "1a", 0.0017, 0.3904, 0.7496], ["O", "1a", 0.025, 0.5626, 0.9298], ["O", "1a", 0.1116, 0.6596, 0.3394], ["O", "1a", 0.1896, 0.9716, 0.3502], ["O", "1a", 0.2053, 0.3321, 0.5589], ["O", "1a", 0.222, 0.8175, 0.8556], ["O", "1a", 0.26, 0.8265, 0.1165], ["O", "1a", 0.2981, 0.1345, 0.9403], ["O", "1a", 0.3196, 0.6164, 0.6518], ["O", "1a", 0.3262, 0.4722, 0.175], ["O", "1a", 0.4396, 0.6904, 0.326], ["O", "1a", 0.4984, 0.88, 0.5841], ["O", "1a", 0.5068, 0.2432, 0.4087], ["O", "1a", 0.516, 0.0612, 0.7663], ["O", "1a", 0.5083, 0.2583, 0.1382], ["O", "1a", 0.5501, 0.6158, 0.8473], ["O", "1a", 0.5785, 0.303, 0.8103], ["O", "1a", 0.6393, 0.014, 0.0287], ["O", "1a", 0.6759, 0.6399, 0.5913], ["O", "1a", 0.6887, 0.4666, 0.1744], ["O", "1a", 0.8287, 0.9712, 0.353], ["O", "1a", 0.8455, 0.3912, 0.5108], ["O", "1a", 0.8789, 0.7826, 0.9723], ["O", "1a", 0.9461, 0.8354, 0.6903], ["O", "1a", 0.9663, 0.1285, 0.7304], ["O", "1a", 1.0062, 0.1842, 0.3849]], "relaxed_in": "r²SCAN", "starting_structure": "a calculated one from the Materials Project"}, "ground_state": {"method": "r²SCAN", "program": "our DFT code", "energy_above_hull_meV_per_atom": 0, "magnetic_order": "none"}, "run_times": {"this_property": ["Our DFT code, r²SCAN single point with Bader charges (44 atoms, 80 k-points): 55 s on 16 vCPUs (AMD EPYC)."]}}